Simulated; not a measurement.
{"formula": "PbS", "space_group": "Fm-3m", "property": "band gap", "method": {"name": "HSE06, without phonons or spin–orbit coupling, but for the values that name the coupling", "program": "dft", "known_error": "In our tests on 56 compounds of Tl, Pb or Bi, HSE06 without spin–orbit coupling missed the measured gap by 0.5 eV on average, and was usually too wide."}, "notes": ["The change that spin–orbit coupling makes to the gap is from HSE06 made self-consistent with it.", "The gap with the coupling is the one to compare with measurement.", "In our tests on 16 gaps under 4 eV, HSE06 with the coupling was 0.2 eV narrower than measured on average, and it can be 1 eV narrower in an ionic crystal.", "The remaining notes are on the crystal's structure and ground state.", "The ground state's two gaps alone don't show whether spin–orbit coupling has inverted the bands."], "caution": "Some of these results are doubtful; see the notes after them.", "values": {"band_gap_eV": 0.8, "gap_type": "direct", "valence_top_at": "L", "conduction_bottom_at": "L", "least_direct_gap_eV": 0.8, "band_gap_with_spin_orbit_eV": 0.3, "least_direct_gap_with_spin_orbit_eV": 0.3}, "measured": ["The measured band gap is 0.289 eV, at 4.2 K, by infrared absorption spectroscopy, on a natural sample, taken here to be of the form with space group Fm-3m (Lian, thesis, 2005).", "A measured gap includes the effects of vibrations and of spin–orbit coupling, which usually narrow it, and an optical one is lower again by the exciton's binding. Where the gap is indirect, a value that isn't said to be direct or indirect may be the lowest direct gap.", "Measured: band gap 0.41 eV (powder, diffuse reflectance).", "Measured: band gap 0.4 eV (bulk).", "Measured: band gap 0.42 eV (300 K).", "Measured: smallest direct gap 0.41 eV (rocksalt, 300 K).", "Measured: smallest direct gap 0.41 eV (rocksalt, 300 K, direct)."], "structure": {"cell": {"a": 5.941}, "sites": [["Pb", "4a", 0, 0, 0], ["S", "4b", 0.5, 0.5, 0.5]], "relaxed_in": "r²SCAN+rVV10", "starting_structure": "a measured one from the Crystallography Open Database"}, "ground_state": {"method": "r²SCAN+rVV10", "program": "dft", "energy_above_hull_meV_per_atom": 0, "band_gap_eV": 0.59, "band_gap_with_spin_orbit_eV": 0.1, "magnetic_order": "none"}, "notes_on_the_results": {"notes": ["In so narrow a gap the coupling may have inverted the bands, which this calculation doesn't check."]}, "run_times": {"this_property": ["HSE06 single point with band energies (2 atoms, 7×7×7 k-mesh, bands at 1 k-point): 7 s on 16 vCPUs (Intel Xeon).", "HSE06+SOC single point with band energies, 3 runs (2 atoms, 7×7×7 k-mesh): from 23 s (bands at 1 k-point) to 2.9 min (bands at 3 k-points) on 16 vCPUs (Intel Xeon), summing to 3.8 min.", "Together these used 62 vCPU-minutes."]}}